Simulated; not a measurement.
{"formula": "MgRh2In", "space_group": "Fm-3m", "property": "orbital make-up of the electronic states", "method": {"name": "r²SCAN, with Löwdin's projections of the states", "program": "our DFT code", "known_error": "In our tests on 61 crystals, our DFT code and VASP agreed within 0.05 eV on a centre and 1 point on a share nine times in ten, but another choice of orbitals often changes a share by 10 to 60% of itself, and typically moves a centre by 0.1 eV, or by 0.3 for an early metal's d and 0.7 for a metal's p."}, "notes": ["Our DFT code projects the states on free atoms' orbitals, made orthogonal by Löwdin's method, and our own script averages over energy, so counts and shares are approximate.", "A shell's centre is the mean energy of the middle 80% of its filled states, over all its element's atoms, and its marks are the means around their 10% and 90% points. Its count includes its share of the bonds, so a formally empty shell has one too.", "Energies are from the Fermi level, and states are counted down to −12 eV, or −17 for In 5s and In 5p. A shell may have gaps between its marks, so its centre is a mean and needn't be a level. Weight in a distant band can pull a mark far out, and the centre too.", "Densities of states are of both spins, and are converged to about 5%, except beside narrow peaks and in dips. Those at the Fermi level are averaged over about 0.1 eV, so beside a steep edge they take in its tail.", "The rest of the states lies in shells that aren't named, such as most elements' outer s, or in no orbital, as between the atoms. Most metals' empty p shells aren't projected on, so their neighbours' counts and shares take in part of that weight.", "These states are calculated without spin–orbit coupling, which would split In 5p."], "structure": {"cell": {"a": 6.292}, "sites": [["Mg", "4a", 0, 0, 0], ["Rh", "8c", 0.25, 0.25, 0.25], ["In", "4b", 0.5, 0.5, 0.5]], "relaxed_in": "r²SCAN", "starting_structure": "a calculated one from the Open Quantum Materials Database"}, "values": {"filled_shells": {"Rh 4d": {"electrons_per_atom": 8.6, "centre_eV": -1.97, "lower_mark_eV": -3.7, "upper_mark_eV": -0.8}, "In 5s": {"electrons_per_atom": 1.2, "centre_eV": -6.28, "lower_mark_eV": -7.7, "upper_mark_eV": -2.5}, "In 5p": {"electrons_per_atom": 2.3, "centre_eV": -3.23, "lower_mark_eV": -5.2, "upper_mark_eV": -0.9}}, "states_at_the_fermi_level_per_eV_per_atom": 0.32, "mean_states_per_eV_per_atom_in_ranges_from_the_fermi_level": {"−1.5 to 0 eV": 1.26, "−0.3 to 0 eV": 0.36, "0 to 0.3 eV": 0.29, "0 to 1.5 eV": 0.3}, "shares_at_the_fermi_level_percent": {"Rh 4d": 72, "In 5p": 15, "In 5s": 3, "the rest": 10}, "states_at_the_fermi_level_per_eV_per_atom_of_its_element": {"Rh 4d": 0.46, "In 5s": 0.042, "In 5p": 0.19}}, "ground_state": {"method": "r²SCAN", "program": "our DFT code", "energy_above_hull_meV_per_atom": 0, "magnetic_order": "none"}, "notes_on_the_results": {"notes": ["Within 1.5 eV of the Fermi level the density of states, per eV and atom and averaged over about 0.1 eV, is highest (2.07) at −1.15 eV. It stays above half of that from −2.03 to −0.63 eV, which reaches beyond those 1.5 eV. Within 1.5 eV of the Fermi level it is lowest (0.14) at +0.55 eV."]}, "run_times": {"this_property": ["Our DFT code, r²SCAN single point with density of states (4 atoms, 10×10×10 k-mesh, 18×18×18 k-mesh for the density of states): 12 s on 4 vCPUs (AMD EPYC)."]}}